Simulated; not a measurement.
{"formula": "CuAu2Zn", "space_group": "I-4m2", "property": "electric field gradients and quadrupole couplings", "method": {"name": "r²SCAN", "program": "dft", "known_error": "These runs use's own PAW data, which differ from the ground state's."}, "notes": ["The gradients are for atoms at rest. Vzz is the tensor's principal value of largest size. A coupling is the size of eQVzz/h, for the isotope's tabulated quadrupole moment Q (Stone, IAEA, INDC(NDS)-0833, 2021). A site's number counts its element's sites in the structure's order.", "Spin–orbit coupling is left out, which can move the gradients at and beside Au. In our tests it moved some heavy elements' by next to nothing, and Bi's in Bi₂Se₃ by over half."], "caution": "Some of these results are doubtful; see the notes after them.", "structure": {"cell": {"a": 3.828, "c": 8.263}, "sites": [["Cu", "2a", 0, 0, 0], ["Au", "2b", 0, 0, 0.5], ["Au", "2c", 0, 0.5, 0.25], ["Zn", "2d", 0, 0.5, 0.75]], "relaxed_in": "r²SCAN", "starting_structure": "a calculated one from the Alexandria database"}, "values": {"sites": {"Cu": {"Vzz_1e21_V_per_m2": 1.15, "asymmetry": 0.02, "isotope": "63Cu", "quadrupole_coupling_size_MHz": 6.1, "highest_NQR_line_MHz": 3.05}, "Au1": {"Vzz_1e21_V_per_m2": -2.5, "asymmetry": 0.06, "Vzz_axis": "along c", "isotope": "197Au", "quadrupole_coupling_size_MHz": 33.0, "highest_NQR_line_MHz": 16.5}, "Au2": {"Vzz_1e21_V_per_m2": -13.0, "asymmetry": 0.01, "Vzz_axis": "along c", "isotope": "197Au", "quadrupole_coupling_size_MHz": 172, "highest_NQR_line_MHz": 86.0}, "Zn": {"Vzz_1e21_V_per_m2": 0.45, "asymmetry": 0.05, "isotope": "67Zn", "quadrupole_coupling_size_MHz": 1.34, "highest_NQR_line_MHz": 0.401}}}, "ground_state": {"method": "r²SCAN", "program": "dft", "energy_above_hull_meV_per_atom": 16, "magnetic_order": "none"}, "notes_on_the_results": {"notes": ["By Löwdin's projections in the DFT code, Au1's d orbitals hold 9.77 electrons, and dxy + dx²−y² − (dxz + dyz)/2 − dz² is +0.01, with z along the axis of Vzz; Au2's d orbitals hold 9.78 electrons, and dxy + dx²−y² − (dxz + dyz)/2 − dz² is 0.00, with z along the axis of Vzz. These counts move charge from anions to cations, so they compare only between sites with like neighbours, and to about 0.03 electron. A positive imbalance makes Vzz more positive, but uneven p orbitals, which aren't counted, often outweigh it.", "The gradient at Au1 and Au2 is less sure than the known error says. Those of linear gold(I) were 11 to 38% too small, and those of square-planar gold(III) up to 1.9 mm/s off, most of all where the measured one is near zero.", "At Cu and Zn, a coarser mesh of k-points may change the gradient by up to a quarter, or by 0.04 × 10²¹ V/m² where it is small.", "The remaining notes are on the crystal's structure and ground state.", "The crystal's relaxation began in space group Imm2 with 4 atoms in the primitive cell, and ended within 0.03 Å of the higher symmetry of space group I-4m2.", "The crystal lies 16 meV per atom above another structure of this formula, one from the Materials Project in space group Fm-3m."]}, "run_times": {"this_property": ["r²SCAN single point with electric field gradients (4 atoms, 16,200 k-points): 6.2 min on 4 vCPUs (Intel Xeon).", "r²SCAN single point with electric field gradients on a coarser k-mesh as a check (4 atoms, 6,615 k-points): 80 s on 4 vCPUs (Intel Xeon).", "r²SCAN single point (4 atoms, 3,840 k-points): 1.7 min on 4 vCPUs (Intel Xeon).", "Together these used 37 vCPU-minutes."]}}